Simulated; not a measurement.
{"formula": "YNi4Ga8", "space_group": "I4/mmm", "property": "optical response and colour of a metal", "method": {"name": "r²SCAN", "program": "dft", "known_error": "In our tests on 21 metals, its reflectance near 633 nm missed the measured one by 4 percentage points in the median, but by 19 to 28 in copper, TiN and AuAl₂, and in an earlier test by 38 in VN."}, "notes": ["The spectrum is that of independent particles, without local fields or spin–orbit coupling. The free electrons' damping isn't calculated, but taken as 0.1 eV. The transitions between bands are smeared by 0.1 eV, and their lifetimes, which would smooth peaks and dips, are left out.", "A reflectance is a flat surface's at normal incidence, and the colour is that of its mirror reflection in daylight. They and ε are means over polarisations. The film is free-standing and has that mean ε, and the sunlight is AM1.5G. The sphere is far smaller than the wavelength, and a value for a range is a mean over photon energy.", "The lowest plasmon is taken as the first energy at which ε₁ rises through zero with an ε₂ under 2, or under 5 if that zero is sharp. The strongest peak of energy loss can lie far higher. Over 8 eV ε₁ often grazes zero, so the plasmon can be many eV wide, and another zero could have counted. Its energy hasn't been tested against measurement."], "values": {"unscreened_plasma_energy_of_free_electrons_eV": 4.58, "least_unscreened_plasma_energy_over_polarisations_eV": 4.14, "polarisation_of_plasmon_and_onset": "across c", "lowest_plasmon_eV": 15.29, "interband_onset_eV": null, "reflectance_percent": {"450 nm": 50, "550 nm": 52, "633 nm": 52, "650 nm": 52}, "permittivity_at_633_nm": {"ε1": 1.7, "ε2": 19}, "interband_ε2": {"0.5 eV": 59, "0.75 eV": 37, "1 eV": 43, "1.25 eV": 29, "1.5 eV": 23, "2 eV": 19, "3 eV": 16, "5 eV": 13}, "colour_CIELAB": {"L*": 77, "a*": -2, "b*": 1, "C*": 2}, "sunlight_absorbed_by_an_opaque_piece_percent": 41, "daylight_through_a_10_nm_film_percent": 22, "width_of_hyperbolic_range_eV": 0.0, "absorption_of_a_small_sphere_in_water_um2_per_um3": {"400 to 700 nm": 13, "700 to 1350 nm": 5.2}, "mean_interband_ε2_from_800_to_2500_nm": 36}, "structure": {"cell": {"a": 8.48, "c": 5.127}, "sites": [["Y", "2a", 0, 0, 0], ["Ni", "8f", 0.25, 0.25, 0.25], ["Ga", "8i", 0.343, 0, 0], ["Ga", "8j", 0.2767, 0.5, 0]], "relaxed_in": "r²SCAN", "starting_structure": "a calculated one from the Alexandria database"}, "ground_state": {"method": "r²SCAN", "program": "dft", "energy_above_hull_meV_per_atom": 63, "magnetic_order": "none"}, "notes_on_the_results": {"notes": ["The free electrons' plasma energy is 4.58 eV (4.8 across c and 4.1 along c). The plasmon is given for light polarised across c, where the crystal conducts best. That polarisation's ε₁ first rises through zero at 1.95 eV, but with an ε₂ of 18 that is too damped to count as a plasmon. The lowest zero that is sharp, or has little loss, is the plasmon at 15.29 eV.", "For light polarised across c, the ε₂ of the transitions between bands is already over 1 at 0.3 eV, the lowest energy that is looked at, so no onset is given. A clear window, in which it stays under 1 just above the plasmon, is looked for only where the plasmon lies under 5 eV.", "The absorption of a small sphere of it in water has no strong, clear peak between 0.5 and 5 eV, but rises to 42 μm² per μm³ by 5 eV. The sphere's plasmon needs ε₁ near −3.5 and a small ε₂.", "From 1.28 eV to 1.94 eV, ε₁ is negative for one polarisation and positive for another, and that is the widest of several such stretches. But to count as hyperbolic it has to be larger in size than ε₂ in both, and no such range is 0.05 eV wide. Within that stretch it comes nearest at 1.73 eV, where ε is −2.6 + 20i across c and 2.7 + 21i along c."]}, "run_times": {"this_property": ["r²SCAN single point with independent-particle optics (13 atoms, 320 k-points, 80-point k-mesh for the optics, 177 bands, k·p interpolation between the k-points): 3.1 min on 4 vCPUs (Intel Xeon)."]}}